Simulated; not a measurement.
{"formula": "NaIn(BF4)2", "space_group": "P-3", "property": "refractive index and optical absorption", "method": {"name": "r²SCAN by independent particles, moved to HSE06's gap, without excitons, local fields, phonons or spin–orbit coupling", "program": "dft", "known_error": "In our tests on 54 crystals with direct gaps over 1.2 eV, it missed the refractive index measured below the gap by 3% on average, while Abbe numbers were about a quarter too high, and absorption near the edge was often only half the measured."}, "notes": ["The onsets rest on HSE06's gap, which is too narrow in such halides, and leave out excitons, which lower a real edge and so take back part of that error. In our tests on five, that gap lay from 1.5 eV under the measured edge of absorption to 0.3 above it.", "The remaining notes are on the crystal's structure and ground state.", "The gap of a halide in r²SCAN is typically 25 to 35% too narrow, by our tests."], "structure": {"cell": {"a": 5.09, "c": 7.946}, "sites": [["Na", "1a", 0, 0, 0], ["In", "1b", 0, 0, 0.5], ["B", "2d", "1/3", "2/3", 0.2403], ["F", "2d", "1/3", "2/3", 0.4178], ["F", "6g", 0.1064, 0.3829, 0.1833]], "relaxed_in": "r²SCAN", "starting_structure": "a calculated one from the Alexandria database"}, "values": {"refractive_index_at_long_wavelengths": 1.45, "electronic_permittivity": 2.12, "refractive_index_at_589_nm": 1.47, "birefringence_at_long_wavelengths": 0.001, "birefringence_at_589_nm": 0.0, "abbe_number": 35, "onset_of_direct_absorption_at_1_per_μm_eV": 6.11, "onset_above_band_gap_eV": 0.15, "onset_of_direct_absorption_at_10_per_μm_eV": 6.11, "direct_absorption_at_589_nm_per_μm": 0, "efficiency_of_an_ideal_solar_cell_0.5_μm_thick_by_direct_absorption_percent": 0.0}, "ground_state": {"method": "r²SCAN", "program": "dft", "energy_above_hull_meV_per_atom": 8, "magnetic_order": "none"}, "notes_on_the_results": {"notes": ["Every transition is moved up by 0.70 eV, which makes the least direct gap 6.11 eV, as in HSE06. The band gap in HSE06 is 5.95 eV, and without phonons nothing is absorbed between the two.", "The transition across r²SCAN's least direct gap, at M, is allowed: its Kane energy 2|p|²/m is 2.93 eV, as a mean over polarisations (4.3 across c and 0.09 along c).", "The polarisations' onsets lie close together: their spread, from where one reaches 1 per μm to where all do, is 0.03 eV.", "Up to 13 eV, the mean ε₂, smoothed by 0.1 eV, has 5 peaks, of which the lowest in energy and the most prominent are 3.1 at 6.4 eV, 5.0 at 7.0 eV, 1.8 at 7.5 eV and 1.4 at 9.8 eV."]}, "run_times": {"this_property": ["HSE06 single point with band energies (12 atoms, 36 k-points, bands at 3 k-points): 15 s on 16 vCPUs (Intel Xeon).", "r²SCAN single point with independent-particle optics (12 atoms, 150 k-points, 75-point k-mesh for the optics, 80 bands, k·p interpolation between the k-points): 30 s on 4 vCPUs (Intel Xeon).", "r²SCAN single point with independent-particle optics (12 atoms, 150 k-points, 1 k-point for the optics, 24 empty bands): 13 s on 4 vCPUs (Intel Xeon).", "Together these used 6.9 vCPU-minutes."]}}